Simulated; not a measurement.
{"formula": "NaEuCu2F8", "space_group": "I422", "property": "phonon spectrum", "method": {"name": "harmonic phonons by finite displacements in r²SCAN", "program": "The DFT code for the forces and phonopy 4.13 for the dynamical matrices, with our own scripts for the force constants, their interpolation and the sums", "known_error": "In our tests of r²SCAN on magnetic insulators, mostly with a U, the highest optical frequency at Γ, without any longitudinal shift, was typically 1% from the measured one and at worst 35% (17 crystals), and the entropy, which lacks the spins' part, up to 22% too low (4). Those tests had phonopy's usual interpolation, and not this one, which hasn't been tested against measurement. It's least sure for the softest sound waves, which it can make too stiff or too soft, and so for the displacements, above all in layers, chains or molecules."}, "notes": ["The force constants are from frozen waves at 4 distinct wavevectors, on a superlattice that is at least 10 Å across.", "The LO–TO splitting is from Born charges and ε∞ found by perturbation theory with PBEsol+U, on the crystal as relaxed in PBEsol+U, with a U of 7 eV on Cu and 8.8 eV on Eu, so the longitudinal modes and the highest frequency are less sure than the rest.", "The optical frequencies at Γ are without the shift of the longitudinal modes.", "The sums over the modes are given whether or not the crystal survives to each temperature, and leave out anharmonicity, thermal expansion and the spins' part.", "An instability between the calculated wavevectors could be missed, as could a weak one to a uniform strain.", "The Debye temperature is that of a Debye spectrum with the same mean frequency, and can lie far from the usual one, which rests on the sound waves.", "Wavevectors q are in the reciprocal axes of the conventional cell.", "The remaining notes are on the crystal's structure and ground state.", "r²SCAN puts Eu's filled 4f levels too high, which narrows the gap of a compound of divalent Eu or closes it, and its volume can be 5% too small. It also binds trivalent Eu too weakly, by about 0.6 eV for each Eu atom beyond its usual error, in our test against measurement.", "Beside the open 4f shell of trivalent Ce, Eu or Yb, the gap in r²SCAN usually opens at the 4f levels, and was 4 to 8 times too narrow in our tests on five oxides.", "r²SCAN can choose the wrong magnetic order, or give one to a crystal that really has none."], "caution": "The crystal's structure or ground state is in some doubt; see the notes after the results.", "values": {"has_imaginary_modes": false, "highest_frequency_cm-1": 562, "optical_frequencies_at_gamma_cm-1": [76, 94, 94, 116, 116, 142, 162, 162, 182, 194, 194, 199, 202, 210, 210, 221, 246, 265, 274, 286, 286, 310, 311, 311, 331, 384, 384, 462, 469, 476, 476, 491, 498], "highest_longitudinal_frequency_at_gamma_cm-1": 562, "frequencies_at_zone_boundary_cm-1": {"q = (0, 0, 1)": [29, 29, 102, 102, 103, 108, 108, 124, 135, 135, 162, 171, 188, 188, 203, 217, 218, 230, 230, 242, 246, 287, 289, 289, 300, 310, 310, 347, 357, 357, 475, 480, 492, 497, 497, 548], "q = (1/2, 0, 1/2)": [66, 68, 92, 94, 104, 109, 116, 123, 128, 149, 164, 173, 179, 184, 204, 217, 226, 231, 245, 246, 263, 268, 276, 290, 296, 311, 326, 346, 371, 387, 466, 468, 481, 486, 508, 524], "q = (1/2, 1/2, 0)": [70, 78, 81, 96, 97, 104, 118, 119, 129, 135, 157, 166, 190, 197, 222, 227, 232, 233, 252, 259, 270, 270, 281, 292, 294, 298, 324, 328, 348, 417, 467, 473, 478, 487, 490, 523]}, "dispersion_cm-1": {"(ζ, 0, 0)": {"ζ = 0": [0, 0, 0, 76, 94, 94, 116, 124, 142, 162, 174, 182, 194, 197, 199, 202, 210, 221, 226, 245, 265, 274, 286, 292, 310, 311, 331, 352, 384, 399, 462, 469, 476, 491, 498, 530], "ζ = 1/2*": [65, 70, 79, 100, 102, 107, 112, 132, 138, 153, 154, 170, 177, 185, 209, 211, 221, 237, 241, 250, 266, 270, 273, 289, 300, 314, 321, 350, 363, 384, 462, 479, 481, 491, 505, 520], "ζ = 1": [29, 29, 102, 102, 103, 108, 108, 124, 135, 135, 162, 171, 188, 188, 203, 217, 218, 230, 230, 242, 246, 287, 289, 289, 300, 310, 310, 347, 357, 357, 475, 480, 492, 497, 497, 548]}, "(ζ, ζ, 0)": {"ζ = 0": [0, 0, 0, 76, 94, 94, 116, 124, 142, 162, 174, 182, 194, 197, 199, 202, 210, 221, 226, 245, 265, 274, 286, 292, 310, 311, 331, 352, 384, 399, 462, 469, 476, 491, 498, 530], "ζ = 1/4*": [46, 54, 80, 84, 103, 103, 118, 123, 141, 150, 152, 178, 187, 190, 195, 213, 222, 229, 244, 258, 268, 274, 289, 289, 294, 312, 320, 347, 362, 405, 466, 474, 480, 487, 492, 526], "ζ = 1/2": [70, 78, 81, 96, 97, 104, 118, 119, 129, 135, 157, 166, 190, 197, 222, 227, 232, 233, 252, 259, 270, 270, 281, 292, 294, 298, 324, 328, 348, 417, 467, 473, 478, 487, 490, 523]}, "(0, 0, ζ)": {"ζ = 0": [0, 0, 0, 76, 94, 94, 116, 116, 142, 162, 162, 194, 194, 195, 199, 210, 210, 221, 230, 245, 265, 274, 286, 286, 311, 311, 326, 331, 384, 384, 469, 476, 476, 491, 498, 562], "ζ = 1/2*": [30, 33, 73, 86, 91, 104, 112, 118, 140, 143, 157, 189, 190, 195, 200, 218, 220, 222, 223, 244, 253, 283, 286, 297, 302, 310, 313, 342, 369, 369, 471, 486, 487, 489, 496, 555], "ζ = 1": [29, 29, 102, 102, 103, 108, 108, 124, 135, 135, 162, 171, 188, 188, 203, 217, 218, 230, 230, 242, 246, 287, 289, 289, 300, 310, 310, 347, 357, 357, 475, 480, 492, 497, 497, 548]}}, "density_of_states": {"bin_width_cm-1": 40, "percent_of_modes": [1, 6, 14, 10, 9, 12, 11, 11, 6, 4, 0, 6, 8, 3]}, "mean_frequency_cm-1": 255, "mean_frequency_by_element_cm-1": {"Na": 180, "Eu": 145, "Cu": 216, "F": 287}, "debye_temperature_of_the_mean_frequency_K": 489, "widest_gap_cm-1": 44, "branch_groups": [{"branches": 30, "range_cm-1": [0, 417], "kinetic_energy_percent": {"F": 64, "Cu": 16}}, {"branches": 6, "range_cm-1": [461, 562], "kinetic_energy_percent": {"F": 80, "Cu": 19}}], "zero_point_energy_meV_per_atom": 47.4, "vibrational_free_energy_meV_per_atom": {"50 K": 47, "100 K": 45, "200 K": 32, "298 K": 9, "600 K": -99, "1000 K": -300}, "vibrational_entropy_J_per_K_mol_atoms": {"50 K": 2.1, "100 K": 7.3, "200 K": 17.7, "298 K": 25.7, "600 K": 41.8, "1000 K": 54.2}, "isochoric_heat_capacity_J_per_K_mol_atoms": {"50 K": 4.4, "100 K": 11.1, "200 K": 18.6, "298 K": 21.5, "600 K": 24.0, "1000 K": 24.6}, "isochoric_specific_heat_at_298_K_J_per_g_K": 0.57, "mean_on_site_force_constant_N_per_m": {"Na": 46, "Eu": 253, "Cu": 261, "F": 111}, "rms_displacement_along_one_axis_at_298_K_Å": {"Na": 0.117, "Eu": 0.08, "Cu": 0.094, "F": 0.119}, "rms_displacement_along_one_axis_at_0_K_Å": {"Na": 0.066, "Eu": 0.033, "Cu": 0.044, "F": 0.065}, "rms_displacement_by_axis_at_298_K_Å": {"Na": {"c": 0.123, "perpendicular to c": 0.114}, "Eu": {"c": 0.075, "perpendicular to c": 0.083}, "Cu": {"c": 0.086, "perpendicular to c": 0.098}, "F": {"c": 0.123, "perpendicular to c": 0.116}}}, "structure": {"cell": {"a": 5.397, "c": 10.355}, "sites": [["Na", "2a", 0, 0, 0], ["Eu", "2b", 0, 0, 0.5], ["Cu", "4d", 0, 0.5, 0.25], ["F", "16k", 0.1728, 0.3157, 0.6236]], "relaxed_in": "r²SCAN", "starting_structure": "a calculated one from the Materials Project"}, "ground_state": {"method": "r²SCAN", "program": "dft", "energy_above_hull_meV_per_atom": 0, "magnetic_order": "ferromagnetic"}, "notes_on_the_results": {"notes": ["For the interpolation, each force constant, apart from the dipoles' part, which is summed by Ewald's method, is shared among its pair's periodic images, with weights that fall as the seventh power of their distance, and the shares are then adjusted to meet Born and Huang's conditions of rotational invariance and zero stress. That leaves the modes at the superlattice's own wavevectors as they were calculated.", "The zone's boundary is listed only where a wave doubles the cell. The softest mode there has 64% of its kinetic energy on F and 28% on Eu, and moves the atoms mostly perpendicular to c. F moves furthest.", "The forces are those of its calculated ferromagnetic order at 0 K.", "The dispersion's lines are in the reciprocal axes of the conventional cell, and run from Γ up to the wave that doubles the primitive cell. A point with * is interpolated, which is least sure for the lowest branches, and can make a real mode imaginary, or an imaginary one real. At ζ = 0 the longitudinal modes have their shift for that direction.", "The remaining notes are on the crystal's structure and ground state.", "Its Eu has a moment of about 6 μB, which marks it as trivalent, or nearly so. The real trivalent ion has no moment in its ground state, since its orbital moment, which is left out here, cancels its spin. r²SCAN also puts its one empty majority-spin 4f level at or just above the Fermi level, which closes any real gap or makes it far too narrow."]}, "run_times": {"this_property": ["r²SCAN single point, 46 runs (spin-polarised): from 12 s (12 atoms, 8×8×8 k-mesh) to 5.0 min (24 atoms, 256 k-points) on 16 vCPUs, summing to 88 min.", "PBEsol+U single point, 5 runs (12 atoms, spin-polarised): from 12 s (245 k-points) to 15 s (32 k-points, light settings) on 4 vCPUs, summing to 69 s.", "PBEsol+U search for the lowest filling of the orbitals, 2 runs (12 atoms, 16 k-points, spin-polarised, light settings): 11 to 98 s each on 4 vCPUs (Intel Xeon).", "PBEsol+U relaxation (12 atoms, 75 k-points, spin-polarised, 6 steps): 12 s on 4 vCPUs (AMD EPYC).", "PBEsol+U single point with band energies, 3 runs (12 atoms, 245 k-points, spin-polarised): from 44 s (bands at 24 k-points) to 90 s (bands at 63 k-points) on 4 vCPUs (Intel Xeon), summing to 3.0 min.", "PBEsol+U DFPT permittivity and Born charges with their ground state (12 atoms, 75 k-points, spin-polarised): 75 s on 16 vCPUs (AMD EPYC).", "phonopy, phonon spectrum and thermal properties from given force constants (12 atoms): 9 s on 4 vCPUs (Intel Xeon).", "phonopy, phonon spectrum and thermal properties from given force constants (12 atoms): 16 s on 1 vCPU (Intel Xeon).", "phonopy, phonon density of states from given force constants (12 atoms): 7 s on 1 vCPU (Intel Xeon).", "phonopy, phonon dispersion from given force constants (12 atoms): 1 s on 1 vCPU (Intel Xeon).", "Together these used 24 vCPU-hours."]}}